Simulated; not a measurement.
{"formula": "YSi", "space_group": "Cmcm", "property": "relaxed structure and ground state", "method": {"name": "vdW-DF-cx", "program": "VASP 6.6.1", "in_general": "The crystal is relaxed with density functional theory in VASP, a plane-wave PAW code, using vdW-DF-cx, a nonlocal van der Waals functional, with spin. DFT starts from a learned potential's guess (PET-MAD or PET-OMat) where that lies near the starting structure, and from the starting structure too where the guess goes far. A few collinear magnetic orders are tried wherever a moment survives, and the relaxation keeps the starting symmetry unless such an order lowers it. All this is at 0 K, for perfectly ordered crystals, without zero-point energy, spin–orbit coupling or a Hubbard U. VASP gives the energies, forces and stresses, and our own optimiser moves the atoms and the cell, with the stress corrected for the finite cutoff."}, "structure": {"cell": {"a": 4.248, "b": 10.486, "c": 3.816}, "sites": [["Y", "4c", 0, 0.1411, 0.25], ["Si", "4c", 0, 0.4234, 0.25]], "relaxed_in": "vdW-DF-cx", "starting_structure": "a calculated one from the Materials Project", "before_relaxation": {"space_group": "Cmcm", "cell": {"a": 4.287, "b": 10.568, "c": 3.834}, "sites": [["Y", "4c", 0, 0.1406, 0.25], ["Si", "4c", 0, 0.4245, 0.25]]}}, "values": {"volume_Å3_per_atom": 21.24, "density_g_per_cm3": 4.57, "formation_energy_eV_per_atom": -0.929, "band_gap_eV": 0.0, "magnetic_order": "none"}, "notes_on_the_results": {"notes": ["Relaxed YSi: space group Cmcm, 4 atoms in the primitive cell, 21.24 Å³ per atom, 4.57 g/cm³", "Neighbours: Y has 7 Si (4 at 2.93, 1 at 2.96 and 2 at 3.12 Å) and 6 Y (2 at 3.52 and 4 at 3.66 Å). Si has 2 Si at 2.49 Å (100° apart) and 7 Y (4 at 2.93, 1 at 2.96 and 2 at 3.12 Å).", "Formation energy: −0.929 eV per atom, from hcp Y (space group P6_3/mmc) and Si (space group Fd-3m).", "Magnetism: no moments survive from a start with parallel spins.", "Band gap (vdW-DF-cx): none, so it is a metal. The density of states at the Fermi level, averaged over about 0.1 eV, is 0.51 per eV per atom."]}, "run_times": {"this_calculation": ["VASP, vdW-DF-cx single point (4 atoms, 75 k-points, spin-polarised, light settings): 30 s on 16 vCPUs (Intel Xeon).", "The learned potential PET-OMat, finite-difference Hessian to precondition DFT's relaxation, 2 runs (4 atoms): 10 to 12 s each on 4 vCPUs (AMD EPYC).", "VASP, vdW-DF-cx relaxation, 2 runs (4 atoms, 5 steps): 1.8 min (216 k-points) and 4.7 min (1,280 k-points) on 16 vCPUs.", "VASP, vdW-DF-cx single point, with its SCF unconverged, 2 runs (4 atoms, 270 k-points, spin-polarised, light settings): 8.0 to 12 min each on 16 vCPUs (AMD EPYC).", "VASP, check of an input that wasn't run, unfinished: 2 s on 16 vCPUs (AMD EPYC).", "VASP, vdW-DF-cx single point with band energies (4 atoms, 480 k-points, bands at 238 k-points): 74 s on 16 vCPUs (AMD EPYC).", "Together these used 7.5 vCPU-hours."]}}